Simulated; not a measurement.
{"material": "amorphous SiO₂/largely crystalline HfO₂ with an oxide layer of 75% W and 25% Ge", "family": "dipole layers between amorphous silica and largely crystalline hafnia", "design": {"dopant": "W", "codopant": "Ge", "share": 25}, "added_cations_1e14_per_cm2": {"Ge": 1.81, "W": 5.44}, "method": "Learned potentials made this structure. NEP89 quenched the two films, and PET-MAD relaxed them, and then, with every mass set to 25 u, melted the middle of the stack at 5000 K, held it at 3200 K for 4.5 ps, cooled it to 1400 K in 9 ps and then to 100 K, and relaxed it. r²SCAN at 500 eV (PAW, Γ point, dipole correction) then relaxed it for up to 12 steps, towards 0.12 eV/Å. Atoms tagged 0 stayed where the potentials put them, and those tagged 2 moved as one body. The undoped stacks' and crystalline oxides' values were calculated beforehand in the DFT code, with the same PAW files. A threshold shift is the vacuum step of a blank, which is the same stack with a layer of HfO₂, less this stack's.", "check_against_measurements": "This method missed its check: for six elements, differences between mean shifts were 0.32 V off, where 0.25 was allowed and predicting no change gives 0.44. That supports a large change's direction, and not its size. The other quantities are unchecked. No measured shift was compared for Ge. No measured shift was compared for W.", "limits": "There is no silicon channel, gate metal or fixed charge, and the layer was put at the interface by hand. The potentials have no explicit long-range electrostatics. PET-MAD's energies favour large dipoles more than r²SCAN's do, so it probably exaggerates differences between layers. The slab's free faces can set its gap. The melt's height is fixed by an assumed volume for each oxide, which the added thickness mostly repeats.", "note": "This is one small glass. Its step scatters from glass to glass by 0.6 to 1.2 V, depending on the layer, so only the mean of many is a prediction. A state's shares are as the DFT code divides it among the atoms, and another division would give other shares.", "zero_of_the_shifts": "The blank only adds HfO₂ to HfO₂, which should shift nothing, yet its vacuum step lies 0.26 ± 0.05 V from that of the stack with no layer, for an unknown cause. So the zero of these shifts is unsure by about that much, and those from the blank were mostly more negative than the measured ones.", "threshold_shift_of_all_cells_V": {"mean": -0.291, "standard_error": 0.09, "cells": 120, "mean_from_the_stack_with_no_layer": -0.028}, "r2SCAN": {"vacuum_step_hafnia_less_silica_eV": 1.227, "slab_gap_eV": 0.404, "highest_filled_state_shares": {"Si": 0.0, "O": 0.95, "Hf": 0.05, "W": 0.0, "Ge": 0.0}, "lowest_empty_state_shares": {"Si": 0.03, "O": 0.4, "Hf": 0.0, "W": 0.57, "Ge": 0.0}, "threshold_shift_V": -2.188, "largest_force_left_eV_per_angstrom": 0.119, "dopants": {"Ge": {"effective_coordination_number": 3.98, "oxygen_bond_angstrom": 1.747, "share_of_its_oxygens_on_Si": 0.25, "share_of_its_oxygens_on_Hf": 0.38}, "W": {"effective_coordination_number": 4.55, "oxygen_bond_angstrom": 1.844, "share_of_its_oxygens_on_Si": 0.21, "share_of_its_oxygens_on_Hf": 0.52}}, "Si_O_Si_bridges": 42, "oxygens_on_one_Si": 12, "O_O_bonds": 0}, "structure_from_the_learned_potentials": {"cell_angstrom": [10.5, 10.5, 30.0], "elements": "Si O Si O O Si Si O Si O O O O Si O Si O O O O Si O Si O O Si Si Si O O O O Si O O Si O O O Si O O O Si O Si O O O O O O O Si Si O O O O O O O Si Si Si O Si O O Si O O Hf Hf Hf Hf Hf O O O Hf Hf O Hf Hf O O O O O O Hf O O O O O O Hf Hf O Hf O O O O O O Hf O O O Hf O Hf O Hf Hf O O O O O Hf O Hf O O O O O Hf Hf O Hf Hf O O O O O O O O O W O W O O O O O O O O W W O W O O Ge O O W O O O O O O O Ge", "tags": "111100101001000000000101111000010101001010100010101100110001111111110011222122222111221121121212111112121112121222121121221212121221122121112122111111111111111111111111111111", "positions_angstrom": [[7.082, 4.743, 8.914], [4.709, 2.555, 11.726], [4.56, 6.772, 12.462], [10.359, 3.404, 16.947], [0.617, 8.298, 5.564], [5.634, 7.336, 8.244], [5.652, 3.861, 11.428], [6.863, 6.361, 8.694], [10.492, 1.956, 17.666], [8.092, 10.269, 7.64], [0.619, 5.64, 5.699], [4.758, 8.047, 9.453], [3.835, 1.949, 5.073], [0.667, 4.243, 6.529], [4.625, 6.351, 7.418], [8.202, 0.136, 6.045], [4.425, 3.103, 7.315], [7.179, 9.641, 5.234], [0.771, 4.534, 8.128], [8.822, 2.155, 8.274], [4.677, 1.736, 8.153], [5.838, 4.142, 9.806], [8.435, 2.931, 6.907], [1.756, 8.904, 10.023], [7.061, 3.372, 12.084], [1.917, 7.531, 10.925], [3.769, 1.433, 11.026], [1.352, 7.004, 6.16], [7.817, 1.752, 5.922], [5.42, 7.312, 5.072], [9.778, 3.491, 6.207], [10.133, 1.803, 12.215], [3.579, 0.453, 5.716], [0.337, 3.558, 10.575], [2.006, 3.444, 6.097], [5.153, 8.952, 10.747], [9.753, 10.49, 5.565], [1.272, 7.04, 7.793], [5.58, 7.942, 11.941], [5.799, 8.831, 5.638], [4.37, 10.352, 11.097], [2.869, 7.014, 5.611], [2.26, 1.717, 11.585], [7.788, 0.97, 8.688], [6.238, 1.427, 8.477], [0.658, 9.84, 6.061], [8.329, 4.355, 9.872], [2.009, 0.063, 5.507], [10.125, 6.085, 9.722], [0.725, 9.852, 7.67], [9.731, 9.334, 9.935], [9.647, 7.198, 14.021], [3.978, 0.544, 7.294], [3.627, 3.347, 5.919], [9.757, 6.91, 12.461], [0.666, 0.938, 9.803], [5.976, 8.555, 7.231], [4.214, 4.76, 5.32], [7.401, 4.099, 7.43], [0.659, 7.476, 11.93], [8.593, 7.87, 11.76], [3.768, 1.806, 9.47], [9.71, 4.749, 10.57], [0.997, 5.929, 8.887], [0.734, 2.017, 11.043], [6.713, 9.31, 10.251], [0.665, 9.897, 9.295], [9.512, 5.343, 12.081], [4.566, 9.791, 5.155], [4.319, 6.324, 5.815], [3.217, 7.46, 11.845], [2.119, 6.191, 10.015], [6.961, 4.368, 23.396], [9.548, 2.615, 24.495], [4.298, 9.617, 24.488], [5.048, 6.468, 20.946], [9.55, 9.614, 24.492], [8.402, 0.868, 24.92], [5.552, 6.116, 22.912], [2.83, 6.117, 23.107], [1.714, 4.368, 23.399], [3.92, 7.207, 18.13], [6.882, 7.74, 14.453], [2.517, 2.41, 19.929], [9.548, 6.114, 24.494], [5.592, 4.371, 24.871], [8.557, 6.78, 18.741], [4.291, 3.182, 20.136], [0.342, 7.87, 24.861], [4.21, 8.294, 21.003], [4.097, 0.668, 16.781], [1.715, 7.868, 23.391], [5.872, 6.434, 19.099], [8.4, 4.368, 24.923], [6.586, 1.889, 16.414], [0.341, 4.363, 24.869], [1.593, 7.906, 21.308], [7.586, 9.598, 19.288], [7.913, 5.013, 19.616], [2.339, 10.055, 17.279], [1.752, 0.998, 21.306], [6.964, 7.863, 23.393], [2.013, 4.06, 15.277], [2.827, 2.62, 23.111], [6.828, 0.816, 21.37], [6.506, 4.639, 21.122], [8.029, 2.986, 20.096], [0.303, 2.61, 22.913], [6.029, 2.523, 20.703], [8.082, 6.114, 23.101], [6.673, 7.786, 21.281], [5.549, 2.626, 22.911], [6.965, 0.868, 23.393], [2.827, 9.618, 23.099], [2.675, 9.704, 20.606], [5.591, 0.869, 24.86], [8.282, 2.033, 12.838], [5.84, 9.638, 20.69], [8.401, 7.861, 24.92], [2.754, 5.996, 17.078], [8.077, 2.619, 23.106], [3.151, 7.871, 24.918], [9.117, 1.09, 17.952], [4.298, 2.619, 24.497], [4.272, 0.384, 20.835], [1.712, 0.867, 23.393], [5.025, 9.721, 14.287], [3.151, 0.866, 24.918], [4.384, 6.921, 14.063], [0.3, 9.619, 22.907], [5.592, 7.868, 24.864], [6.985, 7.977, 18.087], [9.915, 2.747, 20.914], [3.151, 4.371, 24.928], [4.3, 6.118, 24.497], [1.264, 6.03, 20.697], [5.55, 9.613, 22.904], [10.128, 9.081, 18.839], [9.713, 4.874, 20.493], [1.613, 4.045, 21.191], [0.307, 6.113, 22.914], [0.432, 2.385, 19.234], [0.341, 0.863, 24.867], [8.074, 9.615, 23.111], [9.48, 0.786, 20.781], [5.128, 8.246, 15.16], [2.633, 8.649, 18.755], [8.288, 9.557, 11.081], [3.682, 8.572, 16.322], [5.763, 4.201, 15.448], [8.633, 7.898, 16.572], [0.985, 0.96, 16.871], [2.298, 3.571, 18.085], [0.907, 8.548, 16.712], [0.099, 6.007, 16.61], [5.67, 7.143, 16.74], [10.294, 7.535, 17.675], [1.514, 4.603, 16.807], [5.279, 9.043, 18.689], [5.782, 0.573, 17.304], [8.141, 0.833, 10.269], [8.083, 10.435, 12.631], [9.115, 10.448, 19.331], [3.263, 6.107, 19.915], [2.524, 0.603, 18.961], [7.311, 3.762, 15.97], [8.2, 5.273, 15.327], [6.522, 9.567, 16.539], [5.003, 5.264, 12.029], [5.955, 1.283, 18.932], [7.455, 4.194, 17.729], [8.23, 2.663, 14.638], [0.728, 6.606, 18.919], [8.292, 6.999, 15.101]]}, "structure_after_r2SCAN": {"cell_angstrom": [10.5, 10.5, 30.0], "elements": "Si O Si O O Si Si O Si O O O O Si O Si O O O O Si O Si O O Si Si Si O O O O Si O O Si O O O Si O O O Si O Si O O O O O O O Si Si O O O O O O O Si Si Si O Si O O Si O O Hf Hf Hf Hf Hf O O O Hf Hf O Hf Hf O O O O O O Hf O O O O O O Hf Hf O Hf O O O O O O Hf O O O Hf O Hf O Hf Hf O O O O O Hf O Hf O O O O O Hf Hf O Hf Hf O O O O O O O O O W O W O O O O O O O O W W O W O O Ge O O W O O O O O O O Ge", "tags": "111100101001000000000101111000010101001010100010101100110001111111110011222122222111221121121212111112121112121222121121221212121221122121112122111111111111111111111111111111", "positions_angstrom": [[7.112, 4.743, 8.925], [4.796, 2.509, 11.711], [4.666, 6.706, 12.538], [10.83, 2.984, 17.198], [0.617, 8.298, 5.564], [5.634, 7.336, 8.244], [5.752, 3.814, 11.455], [6.863, 6.361, 8.694], [10.973, 1.532, 17.908], [8.092, 10.269, 7.64], [0.619, 5.64, 5.699], [4.777, 8.033, 9.465], [3.835, 1.949, 5.073], [0.667, 4.243, 6.529], [4.625, 6.351, 7.418], [8.202, 0.136, 6.045], [4.425, 3.103, 7.315], [7.179, 9.641, 5.234], [0.771, 4.534, 8.128], [8.822, 2.155, 8.274], [4.677, 1.736, 8.153], [5.908, 4.098, 9.821], [8.435, 2.931, 6.907], [1.808, 8.842, 10.05], [7.151, 3.312, 12.106], [2.009, 7.462, 10.966], [3.842, 1.395, 11.037], [1.352, 7.004, 6.16], [7.817, 1.752, 5.922], [5.42, 7.312, 5.072], [9.778, 3.491, 6.207], [10.209, 1.696, 12.206], [3.579, 0.453, 5.716], [0.374, 3.492, 10.571], [2.006, 3.444, 6.097], [5.233, 8.898, 10.774], [9.753, 10.49, 5.565], [1.272, 7.04, 7.793], [5.644, 7.898, 11.972], [5.799, 8.831, 5.638], [4.467, 10.316, 11.094], [2.869, 7.014, 5.611], [2.334, 1.673, 11.592], [7.788, 0.97, 8.688], [6.238, 1.427, 8.477], [0.658, 9.84, 6.061], [8.394, 4.362, 9.825], [2.009, 0.063, 5.507], [10.195, 6.062, 9.759], [0.725, 9.852, 7.67], [9.784, 9.268, 9.921], [9.866, 6.863, 14.128], [3.978, 0.544, 7.294], [3.627, 3.347, 5.919], [9.868, 6.794, 12.552], [0.748, 0.881, 9.808], [5.976, 8.555, 7.231], [4.214, 4.76, 5.32], [7.401, 4.099, 7.43], [0.756, 7.353, 11.965], [8.75, 7.853, 11.882], [3.792, 1.776, 9.478], [9.764, 4.702, 10.57], [1.041, 5.921, 8.898], [0.804, 1.959, 11.056], [6.808, 9.154, 10.252], [0.716, 9.84, 9.313], [9.543, 5.268, 12.073], [4.566, 9.791, 5.155], [4.319, 6.324, 5.815], [3.299, 7.354, 11.897], [2.203, 6.161, 9.985], [7.497, 3.928, 23.605], [10.085, 2.175, 24.704], [4.834, 9.177, 24.697], [5.547, 6.04, 21.156], [10.087, 9.175, 24.701], [8.938, 0.428, 25.129], [6.088, 5.676, 23.121], [3.366, 5.677, 23.316], [2.251, 3.928, 23.608], [4.333, 6.744, 18.339], [7.189, 7.22, 14.585], [3.043, 1.978, 20.171], [10.084, 5.674, 24.703], [6.128, 3.931, 25.08], [8.998, 6.33, 18.909], [4.802, 2.794, 20.383], [0.878, 7.43, 25.07], [4.719, 7.872, 21.143], [4.57, 0.243, 17.039], [2.251, 7.428, 23.6], [6.256, 6.137, 19.267], [8.936, 3.928, 25.132], [7.074, 1.42, 16.698], [0.877, 3.923, 25.078], [2.107, 7.455, 21.506], [8.039, 9.186, 19.439], [8.484, 4.562, 19.865], [2.769, 9.631, 17.504], [2.248, 0.584, 21.52], [7.5, 7.423, 23.602], [2.49, 3.554, 15.507], [3.364, 2.18, 23.32], [7.341, 0.383, 21.573], [7.026, 4.251, 21.286], [8.564, 2.542, 20.329], [0.839, 2.17, 23.122], [6.54, 2.098, 20.914], [8.618, 5.674, 23.31], [7.171, 7.35, 21.469], [6.085, 2.186, 23.12], [7.501, 0.428, 23.602], [3.364, 9.179, 23.308], [3.156, 9.265, 20.816], [6.127, 0.429, 25.069], [8.365, 1.943, 12.879], [6.337, 9.227, 20.919], [8.938, 7.421, 25.129], [3.196, 5.554, 17.262], [8.613, 2.18, 23.315], [3.687, 7.432, 25.127], [9.596, 0.675, 18.178], [4.834, 2.179, 24.706], [4.756, -0.04, 21.037], [2.248, 0.428, 23.602], [5.5, 9.4, 14.486], [3.687, 0.426, 25.128], [4.595, 6.76, 14.134], [0.836, 9.179, 23.116], [6.128, 7.428, 25.073], [7.426, 7.554, 18.243], [10.436, 2.245, 21.157], [3.687, 3.931, 25.137], [4.836, 5.678, 24.706], [1.758, 5.586, 20.902], [6.087, 9.174, 23.113], [10.56, 8.617, 18.995], [10.263, 4.418, 20.717], [2.151, 3.6, 21.392], [0.843, 5.673, 23.123], [0.944, 1.944, 19.461], [0.878, 0.423, 25.076], [8.61, 9.175, 23.32], [9.997, 0.296, 20.974], [5.528, 7.912, 15.338], [3.1, 8.211, 18.96], [8.362, 9.475, 11.107], [4.097, 8.201, 16.486], [6.004, 3.766, 15.926], [9.044, 7.412, 16.722], [1.452, 0.551, 17.076], [2.798, 3.124, 18.294], [1.36, 8.087, 16.905], [0.557, 5.549, 16.782], [6.062, 6.767, 16.911], [10.738, 7.05, 17.844], [1.99, 4.127, 17.023], [5.756, 8.816, 18.807], [6.222, 0.046, 17.607], [8.148, 0.741, 10.245], [8.107, 10.375, 12.618], [9.589, 9.996, 19.515], [3.743, 5.667, 20.11], [2.968, 0.157, 19.185], [7.577, 3.274, 16.282], [8.494, 4.788, 15.531], [6.968, 9.114, 16.666], [5.11, 5.217, 12.028], [6.421, 0.908, 19.167], [7.878, 3.765, 17.992], [8.367, 2.347, 14.686], [1.185, 6.17, 19.111], [8.595, 6.498, 15.291]]}, "run_times": ["melt and quench of 2 cells with the learned potential PET-MAD, 64 runs (174 atoms): 2,269 to 6,109 s each on 4 vCPUs (AMD EPYC, Intel Xeon).", "r²SCAN relaxation, 127 runs (174 atoms): 127 to 1,361 s each on 16 vCPUs (AMD EPYC, Intel Xeon).", "HSE06 single point, 4 runs (174 atoms): 421 to 807 s each on 16 vCPUs (AMD EPYC, Intel Xeon)."]}